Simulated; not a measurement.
{"formula": "CsU2O4F5", "space_group": "Cmcm", "property": "Bader charges", "method": {"name": "r²SCAN, with Bader's analysis of the density", "program": "our DFT code", "known_error": "In our tests on over 100 crystals, our DFT code's and VASP's mean charges of an element differed by 0.01 e in the median, and by about 0.3 e at most, in perchlorates, where our DFT code's match a calculation with all the electrons."}, "notes": ["Sites are numbered by element in the order of the structure's list, and are given only where an element's atoms differ by 0.05 e or more.", "A Bader charge is not an oxidation state: in a salt it's usually smaller, and in an alloy it also counts how the atoms share the space.", "Our own script averages the atoms' charges, and gives any maximum of the density on a bond between two like atoms of a non-metal or metalloid to those atoms.", "The values leave out spin–orbit coupling.", "The remaining notes are on the crystal's structure and ground state.", "Where empty 5f levels set the gap, that in r²SCAN can be far narrower than a hybrid functional's, and we haven't tested it against measurement.", "With spin–orbit coupling a gap in r²SCAN is usually too narrow, so it needn't be nearer the real one than the gap without."], "caution": "The crystal's structure or ground state is in some doubt; see the notes after the results.", "structure": {"cell": {"a": 12.151, "b": 12.198, "c": 12.395}, "sites": [["Cs", "8e", 0.2272, 0, 0], ["U", "8f", 0, 0.2786, 0.0707], ["U", "8g", 0.1788, 0.7235, 0.25], ["O", "8f", 0, 0.135, 0.0423], ["O", "8f", 0, 0.4214, 0.0965], ["O", "8g", 0.1337, 0.8617, 0.25], ["O", "8g", 0.228, 0.5859, 0.25], ["F", "4c", 0, 0.2361, 0.25], ["F", "4c", 0, 0.6672, 0.25], ["F", "16h", 0.1187, 0.3033, 0.5726], ["F", "16h", 0.1812, 0.2722, 0.133]], "relaxed_in": "r²SCAN", "starting_structure": "a measured one from the Crystallography Open Database"}, "values": {"mean_charges_e": {"Cs": 0.94, "U": 3.2, "O": -0.91, "F": -0.74}, "charges_of_unlike_sites_e": {"O1": -0.94, "O2": -0.89, "O3": -0.9, "O4": -0.93}, "mean_basin_volumes_Å3": {"Cs": 37.8, "U": 14.3, "O": 19.2, "F": 14.8}}, "ground_state": {"method": "r²SCAN", "program": "our DFT code", "energy_above_hull_meV_per_atom": 0, "magnetic_order": "none"}, "notes_on_the_results": {"notes": ["The basins leave out 5% of the cell, where the density is under 0.001 electrons per bohr³.", "The remaining notes are on the crystal's structure and ground state.", "The ground state's band edges weren't searched for again with spin–orbit coupling, so its gap with that may be too wide."]}, "run_times": {"this_property": ["Our DFT code, r²SCAN single point with Bader charges (48 atoms, 54 k-points): 80 s on 16 vCPUs (AMD EPYC)."]}}